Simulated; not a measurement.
{"formula": "Co3Ru", "space_group": "P-6m2", "property": "surface energy and work function", "of": {"face": "(1 0 -1 1)", "terminations": ["Co, with Co at 0.19 Å and Co at 1.10 Å beneath it as cut", "Ru, with Co at 0.16 Å beneath it as cut"]}, "method": {"name": "r²SCAN on a slab", "program": "dft", "known_error": "In our r²SCAN tests on four faces of Fe and Ni, work functions were 0.25 to 1.0 eV too low, and Fe's mean surface energy matched measurement; other magnets' are untested."}, "notes": ["The slab was started in the crystal's magnetic order, and no other was tried at the face.", "The surface stress is rough: in our test on one face of a metal, it went from 0.8 to 1.9 N/m with the mesh and the thickness.", "The moments are sizes, for each element's outermost atoms, however deep those lie. Each is within a sphere whose radius is about 0.4 of its atom's shortest bond, so a change in that bond at the face changes the value by that alone.", "The cut breaks 41.8 Co–Co (2.46 to 2.57 Å), 9.3 Co–Ru (2.55 Å) and 9.3 Ru–Ru (2.57 Å) bonds per nm², for the two new faces together.", "The slab's two sides differ, so its energy and stress are their means, and any pair of numbers is in the order of the terminations.", "The slab is bare and stoichiometric. A learned potential (PET-OMat) chose its cut and starting positions, from which r²SCAN relaxed it, with its middle held. A reconstruction may have been missed, and no other thickness was tried.", "The remaining notes are on the crystal's structure and ground state.", "r²SCAN puts the magnetic metals Cr, Fe and Co too low in energy beside many of their compounds, so one that has been made can seem unstable, most of all where that element is among its competing phases.", "r²SCAN can give a metal moments that are too large, or that the real one lacks, and can choose the wrong order."], "caution": "The crystal's structure or ground state is in some doubt; see the notes after the results.", "structure": {"cell": {"a": 2.574, "c": 8.062}, "sites": [["Co", "1a", 0, 0, 0], ["Co", "2h", "1/3", "2/3", 0.2428], ["Ru", "1b", 0, 0, 0.5]], "relaxed_in": "r²SCAN", "starting_structure": "an ordered model of a disordered alloy, made by putting other elements into a structure from the Materials Project or the Crystallography Open Database and relaxing it with the learned potential PET-OMat", "slab": {"atoms": 40, "thickness_A": 10.7, "surface_cell": {"a": 2.57, "b": 16.73, "gamma": 90.0}}}, "values": {"mean_surface_energy_J_per_m2": 2.41, "work_function_eV": [4.76, 4.53], "mean_tensile_surface_stress_averaged_over_directions_N_per_m": 1.9, "outer_atoms_move_out_from_slab_middle_A": [{"Co": -0.17}, {"Ru": 0.07}], "moment_within_spheres_of_topmost_atoms_μB": [{"Co": 2.0}, {"Co": 2.06}], "their_moment_within_spheres_in_the_crystal_μB": [{"Co": 1.87}, {"Co": 1.87}]}, "ground_state": {"method": "r²SCAN", "program": "dft", "energy_above_hull_meV_per_atom": 150, "magnetic_order": "antiferromagnetic"}, "notes_on_the_results": {"notes": ["Another cut of this face gives 2.41 J/m², as the mean of its two sides.", "The remaining notes are on the crystal's structure and ground state.", "Another structure of this formula, one built by analogy with a form of RuIr₃, in space group I4/mmm, lies 11 meV per atom below the crystal."]}, "run_times": {"this_property": ["The learned potential PET-OMat, first guess at the structure, which DFT may not use (8 atoms): 9 s on 4 vCPUs (AMD EPYC).", "The learned potential PET-OMat, screening and relaxations of candidate slabs, 3 runs (at most 96 atoms): from 50 s (1 face) to 1.7 min (13 faces) on 16 vCPUs, summing to 3.6 min.", "r²SCAN relaxation in a fixed cell, 4 runs (spin-polarised, cell with vacuum): from 18 s (8 atoms, 196 k-points, 6 steps) to 5.2 min (40 atoms, 42 k-points, 5 steps) on 16 vCPUs (AMD EPYC), summing to 11 min.", "r²SCAN single point, 3 runs (8 atoms, spin-polarised): from 55 s (441 k-points, cell with vacuum) to 5.0 min (2,520 k-points) on 4 vCPUs (Intel Xeon), summing to 6.9 min.", "r²SCAN single point, 4 runs (spin-polarised): from 89 s (8 atoms, 2,604 k-points) to 4.2 min (40 atoms, 84 k-points, cell with vacuum) on 16 vCPUs (AMD EPYC), summing to 11 min.", "Together these used 7.2 vCPU-hours.", "These runs were for 4 cuts of its faces together."]}}